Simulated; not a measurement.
{"formula": "MgMnInO4", "space_group": "P4_122", "property": "band gap", "method": {"name": "HSE06, without phonons or spin–orbit coupling", "program": "dft", "known_error": "In our tests on 44 magnetic insulators of 3d metals, HSE06 missed the measured gap, mostly an edge of absorption, by 0.7 eV on average, and was usually too wide."}, "notes": ["Whether the gap is direct is judged in the zone of the magnetic cell, which is twice as large as the crystal's primitive cell and folds its bands.", "Excitations within a partly filled d shell can absorb light far below this gap.", "HSE06 with spin–orbit coupling isn't set up here for magnets.", "Spin–orbit coupling, which is left out, may change this gap.", "The remaining notes are on the crystal's structure and ground state.", "r²SCAN+U can choose the wrong magnetic order, or give one to a crystal that really has none."], "structure": {"cell": {"a": 6.05, "c": 9.06}, "sites": [["Mg", "4c", 0.243, 0.243, 0.375], ["Mn", "4a", 0, 0.2422, 0], ["In", "4b", 0.5, 0.2405, 0], ["O", "8d", 0.0185, 0.2301, 0.7551], ["O", "8d", 0.2325, 0.4773, -0.0023]], "relaxed_in": "r²SCAN+U (U = 1.7 eV on Mn)", "starting_structure": "a calculated one from the Open Quantum Materials Database"}, "values": {"band_gap_eV": 2.88, "gap_type": "direct", "least_direct_gap_eV": 2.88, "band_gap_with_spin_orbit_eV": null, "sizes_of_the_largest_moments_within_atomic_spheres_μB": {"Mn": 3.37}}, "ground_state": {"method": "r²SCAN+U", "program": "dft", "energy_above_hull_meV_per_atom": 62, "band_gap_eV": 1.39, "magnetic_order": "antiferromagnetic"}, "run_times": {"this_property": ["HSE06 single point with band energies (56 atoms, 8 k-points, bands at 5 k-points, spin-polarised): 95 s on 32 vCPUs (Intel Xeon)."]}}